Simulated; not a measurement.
{"formula": "CrTiO3", "space_group": "P1", "property": "Bader charges", "method": {"name": "r²SCAN+U (U = 1 eV on Cr and 1.4 eV on Ti), with Bader's analysis of the density", "program": "our DFT code", "known_error": "In our tests on over 100 crystals, our DFT code's and VASP's mean charges of an element differed by 0.01 e in the median, and by about 0.3 e at most, in perchlorates, where our DFT code's match a calculation with all the electrons."}, "notes": ["A Bader charge is not an oxidation state: in a salt it's usually smaller, and in an alloy it also counts how the atoms share the space.", "Our own script averages the atoms' charges, and gives any maximum of the density on a bond between two like atoms of a non-metal or metalloid to those atoms.", "The remaining notes are on the crystal's structure and ground state.", "The crystal's structure is within 0.1 Å of space group P-1.", "In our tests on oxides, the gap in r²SCAN with a U missed measured ones by 0.5 eV on average, and was about as often too wide as too narrow.", "r²SCAN+U can choose the wrong magnetic order, or give one to a crystal that really has none.", "With a U, an order of the d orbitals can distort a crystal far more than it really does."], "caution": "The crystal's structure or ground state is in some doubt; see the notes after the results.", "structure": {"cell": {"a": 5.044, "b": 5.051, "c": 5.416, "alpha": 63.62, "beta": 63.24, "gamma": 60.21}, "sites": [["Cr", "1a", 0, 0, 0], ["Cr", "1a", 0.3109, 0.3073, 0.0706], ["Ti", "1a", 0.5062, 0.5144, 0.4756], ["Ti", "1a", 0.8122, 0.7907, 0.5949], ["O", "1a", 0.0923, 0.4006, 0.791], ["O", "1a", 0.2106, 0.92, 0.2779], ["O", "1a", 0.3939, 0.7096, 0.7894], ["O", "1a", 0.5988, 0.2077, 0.288], ["O", "1a", 0.7102, 0.1048, 0.7897], ["O", "1a", 0.9134, 0.6061, 0.2704]], "relaxed_in": "r²SCAN+U (U = 1 eV on Cr and 1.4 eV on Ti)", "starting_structure": "a calculated one from the Open Quantum Materials Database"}, "values": {"mean_charges_e": {"Cr": 1.85, "Ti": 2.06, "O": -1.3}, "mean_basin_volumes_Å3": {"Cr": 7.8, "Ti": 8.1, "O": 11.8}}, "ground_state": {"method": "r²SCAN+U", "program": "our DFT code", "energy_above_hull_meV_per_atom": 23, "magnetic_order": "antiferromagnetic"}, "notes_on_the_results": {"notes": ["The remaining notes are on the crystal's structure and ground state.", "The crystal's relaxation began in space group R-3 with 10 atoms in the primitive cell, and didn't keep that symmetry.", "The lowest calculated mixture of competing phases rests on the fitted energy of Cr, with which that metal's compounds are usually off by 0.1 eV for each of its atoms, and seldom by over 0.3. Alloys and other metal-rich compounds of Cr are left out in r²SCAN+U, and one of them might lower the mixture."]}, "run_times": {"this_property": ["Our DFT code, r²SCAN+U single point with Bader charges (20 atoms, 210 k-points, spin-polarised): 76 s on 16 vCPUs (AMD EPYC)."]}}